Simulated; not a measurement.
{"formula": "Fr2KTlCl6", "space_group": "Fm-3m", "property": "electric field gradients and quadrupole couplings", "method": {"name": "r²SCAN+rVV10", "program": "dft", "known_error": "In our tests on 74 crystals, 83 quadrupole couplings of various elements lay typically 10% from the measured ones, and within 25% four times in five, though small ones can be far off."}, "notes": ["The gradients are for atoms at rest. Vzz is the tensor's principal value of largest size. A coupling is the size of eQVzz/h, for the isotope's tabulated quadrupole moment Q (Stone, IAEA, INDC(NDS)-0833, 2021).", "Spin–orbit coupling is left out, which can move the gradients at and beside Tl. In our tests it moved some heavy elements' by next to nothing, and Bi's in Bi₂Se₃ by over half.", "The remaining notes are on the crystal's structure and ground state.", "Nearly all the compounds of Fr from which the hull is built are copies of like elements' compounds, so a missing competing phase is likelier than usual.", "The gap of a halide in r²SCAN+rVV10 is typically 25 to 35% too narrow, by our tests."], "values": {"sites": {"Fr": {"Vzz_1e21_V_per_m2": 0.0}, "K": {"Vzz_1e21_V_per_m2": 0.0}, "Tl": {"Vzz_1e21_V_per_m2": 0.0}, "Cl": {"Vzz_1e21_V_per_m2": 12.2, "asymmetry": 0.0, "Vzz_axis": "along ⟨100⟩ (towards a neighbouring Tl)", "isotope": "35Cl", "quadrupole_coupling_size_MHz": 24.1, "highest_NQR_line_MHz": 12.1}}}, "structure": {"cell": {"a": 11.021}, "sites": [["Fr", "8c", 0.25, 0.25, 0.25], ["K", "4a", 0, 0, 0], ["Tl", "4b", 0.5, 0.5, 0.5], ["Cl", "24e", 0.2657, 0, 0]], "relaxed_in": "r²SCAN+rVV10", "starting_structure": "a guess, made by putting other elements into another crystal's structure, with its cell estimated from like compounds, by learned potentials and a fit to DFT's volumes"}, "ground_state": {"method": "r²SCAN+rVV10", "program": "dft", "energy_above_hull_meV_per_atom": 2, "magnetic_order": "none"}, "notes_on_the_results": {"notes": ["Among the atoms of Cl, Vzz lies along 3 different directions.", "By Löwdin's projections, Cl's p orbital along the axis of Vzz holds 1.70 electrons, and the two across it 1.94 each on average. These counts move charge from anions to cations, so they compare only between sites with like neighbours, and to about 0.03 electron. In our tests such counts followed large changes of a gradient, but not always those of about 10%."]}, "run_times": {"this_property": ["r²SCAN+rVV10 single point with electric field gradients (10 atoms, 5×5×5 k-mesh): 22 s on 4 vCPUs (Intel Xeon).", "r²SCAN+rVV10 single point (10 atoms, 5×5×5 k-mesh): 29 s on 4 vCPUs (Intel Xeon).", "Together these used 3.4 vCPU-minutes."]}}